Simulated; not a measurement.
{"property": "capture of carriers at a defect's level", "host": "α-quartz SiO₂", "formula": "SiO2", "space_group": "P3_221", "defect": "C on a site of Si next to an interstitial H", "symbol": "C_Si–H_i", "level": "(+1/0)", "method": "Every value is calculated by DFT, and not measured, in our plane-wave PAW DFT code. Each is under its method's name: the screened hybrid HSE06; DD-r²SCAN, which is r²SCAN with a share of 1/ε∞ = 0.417 of unscreened exact exchange; the middle-range hybrid HISS; or plain r²SCAN, whose gap is too narrow. The cell has 144 sites, on r²SCAN's lattice, with one mean-value k-point and smooth cutoffs centred on 510 eV (HSE06 and HISS) and 540 eV (DD-r²SCAN and r²SCAN). Each charge's start came from a search of many sites, shapes and spins in r²SCAN and HSE06, on an earlier build. HSE06 relaxed those starts. To find two states that a downhill path joins, one charge's structure is then given the other charge and relaxed. Each method relaxed both states at those spins, and followed each along the line through the minima, with closed shells kept unpolarised. Lower electronic states were searched for at both minima's structures, and not at the other points. The points take a looser SCF tolerance than the default, which moved a test's energy by under 0.2 meV. Where the carrier leaves its orbital on the defect, the difference of the two curves is extended as a straight line. Levels have Kumagai and Oba's correction (Phys. Rev. B 89, 195205), and count from that method's own band edges. The ions beyond the cell are added, as a second vibration that a point charge displaces, to the relaxation energies, Huang–Rhys factors, light, barriers and cross-sections. Cross-sections follow Alkauskas, Yan and Van de Walle (Phys. Rev. B 90, 075202), on each method's anharmonic curves. All take HSE06's electron–phonon coupling with the bands within 26 meV of the edge, uncorrected for the cell's charge, and a point charge's Sommerfeld factor at HSE06's harmonic mean mass. That analysis is by our own code. There is no spin–orbit coupling, dispersion term, vibrational entropy or narrowing of the gap by vibrations.", "lab_check": {"result": "This kind missed most of the marks that were set before it was compared with measurements. Only its levels passed. The figures are HSE06's, mostly for Si, Ge and GaN, and no gate oxide or silicon nitride was checked.", "levels": "Passed in HSE06 and DD-r²SCAN, and missed in the other two. 55 of 57 were found, and missed by 0.13 eV on average (10% of the gap), and by up to 0.67. DD-r²SCAN's missed by 0.13, HISS's by 0.18 and r²SCAN's by 0.28. Differences within a host missed by 0.14 eV, which is 90% of their mean size, though those over 0.2 eV had the right sign in 93% of pairs. The only three in oxides (Ga₂O₃ and ZnO) were all about 0.4 eV too shallow (34 to 71% of their depth). HSE06's gaps of GaN and AlN are 8% too narrow, and the other hybrids' 5 to 16% too wide. Oxides' gaps may be further off.", "relaxation_energies": "Missed. 20 were too large by 0.17 eV on average (53% of the measured mean), as an offset and not a factor, and the other hybrids' were larger still. In GaN about 0.07 eV of that comes from how the measured ones are defined. Changes within a host were good to 28%, and those over 0.1 eV had the right sign in 96% of pairs. Ten phonon energies were 37% too low, largely as they leave out the ions beyond the cell.", "light": "Missed. All 16 energies were too low, by 0.45 eV on average (17%; DD-r²SCAN's missed by 12% and HISS's by 11%) and by up to 1.3 in ZnO, though changes over 0.2 eV within a host all had the right sign. Ten widths in GaN were within 11% on average, but their order was unreliable.", "cross_sections": "Missed badly. 30 of 44 got a value. The 16 that release under three times their relaxation energy were off by a median factor of 10, and by up to 10⁵. The other 14 were off by a median factor of about 6,000, and by up to 10¹⁰ or more, nearly all too low, as were all 7 at attractive centres.", "barriers": "Missed. The cross-sections' own had a value for only 11, which missed by 0.02 eV on average, or as much as their size. Of the 16 classical barriers on the curves, 8 were under 0.1 eV, and the rest were 0.12 to 2.3 eV. So a high barrier or a small cross-section here doesn't show that the real capture is slow."}, "known_error": "A random sample, of 69 levels of 25 defects, was repeated in HSE06 in a cell about twice as large, at one k-point. In gaps over 2 eV the levels moved by 0.3% of the gap on average, the relaxation energies by 1.5% of their mean and the barriers by 5% of theirs. In narrower gaps those were 1.3%, 7% and 27%, the last mostly in a few cases. Cross-sections typically moved under twofold, but at worst by over 10⁵ (in Ge). By the later, fuller set of those repeats, about one in nine distances between the minima, and one in seven Huang–Rhys factors, moved by 10% or more. Searching 26 crossings in all coordinates changed their barriers by about 20% of their mean, and lowered 5 by over 0.1 eV. In a small cell, VASP's HSE06 repeated 172 sums of the two relaxation energies to 0.3% of their mean in the wider gaps, and to 0.5% in the narrower. In one more it ended in another electronic state, and was 55% higher. A barrier that rests on an extended curve is rough. Searching 61 defects again, with three times the random moves, found a lower state at 7 of their 183 stable charges (4%).", "definitions": "Q is the mass-weighted distance along the straight line from the higher charge's minimum (x = 0) to the lower's (x = 1). A charge's relaxation energy is its energy at the other's structure above its own minimum. Its phonon energy is from the cell's curvature along Q about that minimum, and its Huang–Rhys factor counts the phonons in its relaxation. A barrier on the curves is the least classical energy at which the two states meet, with the carrier at its band's edge. Tunnelling or a crossing off the line can make a real activation energy far lower, and a repulsive centre's field adds to it. Marcus's is (released − λ)²/4λ, for the mean relaxation energy λ, where the two are within twofold. A capture is inverted if it releases more than the final charge's relaxation energy. Light's energies are vertical ones, between the level and that band's edge. They're given where they lie in the gap and both charges keep the carrier on the defect, and don't show that it glows. A width is at half height, for a Gaussian. It takes one vibration along the line for all those in the cell, and so is narrower than they would give wherever soft and stiff ones both take part. A cross-section is for direct capture by many phonons alone, into one final structure, and is the coefficient over √(3kT/m), with the density-of-states mass. It leaves out capture through excited or hydrogen-like states, other vibrations, Auger capture and light, so a real one can be far larger. The carrier is taken to be in its band, though many oxides trap holes by themselves. A host's atom between the sites, with an empty site beside it, has sometimes just swung aside by about 1 Å, with its bonds whole. A small v is a vacancy.", "notes_with_values_in_HSE06_unless_they_name_another_method": ["Some of these results are doubtful; see the notes after them."], "band_gap_eV": {"HSE06": 7.82, "DD-r²SCAN": 10.58, "HISS": 8.97, "r²SCAN": 6.61}, "level_above_valence_band_eV": {"HSE06": 5.18, "DD-r²SCAN": 6.71, "HISS": 5.82, "r²SCAN": 4.23}, "distance_between_the_minima_u½Å": {"HSE06": 3.06, "DD-r²SCAN": 3.11, "HISS": 3.12, "r²SCAN": 3.03}, "longest_move_of_an_atom_Å": {"HSE06": 0.73, "DD-r²SCAN": 0.68, "HISS": 0.72, "r²SCAN": 0.72}, "part_of_each_relaxation_energy_from_ions_beyond_the_cell_eV": 0.33, "states": [{"charge": 1, "net_spin_μB": 0, "structure_in_HSE06": "One C lies 0.67 Å from a 4-fold site of Si, with 3 O at 1.27 to 1.28 Å. One H lies between the sites, with 1 O at 0.96 Å. Those two atoms are 2.89 Å apart.", "relaxation_energy_eV": {"HSE06": 2.77, "DD-r²SCAN": 2.98, "HISS": 2.92, "r²SCAN": 2.67}, "phonon_energy_meV": {"HSE06": 67, "DD-r²SCAN": 66, "HISS": 67, "r²SCAN": 65}, "Huang_Rhys_factor": {"HSE06": 39.0, "DD-r²SCAN": 43.0, "HISS": 41.0, "r²SCAN": 39.0}}, {"charge": 0, "net_spin_μB": 1, "structure_in_HSE06": "One C lies 0.91 Å from a 4-fold site of Si, with 3 O at 1.34 to 1.38 Å. One H lies between the sites, with 1 O at 0.96 Å. Those two atoms are 2.46 Å apart.", "relaxation_energy_eV": {"HSE06": 2.01, "DD-r²SCAN": 2.21, "HISS": 2.11, "r²SCAN": 1.94}, "phonon_energy_meV": {"HSE06": 70, "DD-r²SCAN": 69, "HISS": 70, "r²SCAN": 69}, "Huang_Rhys_factor": {"HSE06": 27.0, "DD-r²SCAN": 30.0, "HISS": 28.0, "r²SCAN": 26.0}}], "electron_capture": {"reaction": "C_Si–H_i(+1) + e⁻ → C_Si–H_i(0)", "centre": "attractive", "energy_released_eV": {"HSE06": 2.64, "DD-r²SCAN": 3.87, "HISS": 3.16, "r²SCAN": 2.37}, "barrier_rests_on_an_extended_curve_in": "r²SCAN", "barrier_on_the_curves_eV": {"DD-r²SCAN": "not found, as the level stops moving", "HISS": "not found, as the level stops moving"}, "Marcus's_barrier_eV": {"HSE06": 0.01, "DD-r²SCAN": 0.16, "HISS": 0.04, "r²SCAN": 0.0}, "emitted_light_eV": {"HSE06": 0.63, "DD-r²SCAN": 1.66, "HISS": 1.05, "r²SCAN": 0.43}, "its_width_at_0_K_eV": {"DD-r²SCAN": 0.55, "HISS": 0.55}, "absorbed_light_that_frees_the_carrier_eV": {"HSE06": 5.41, "DD-r²SCAN": 6.85, "HISS": 6.07, "r²SCAN": 5.05}, "doubts_on_the_cross_section": "An attractive centre often captures much faster through its hydrogen-like states.", "direct_multiphonon_cross_section_at_300_K_cm²": {"HSE06": 9.6e-15, "r²SCAN": 4.2e-14}, "in_HSE06": {"coupling_eV_per_u½Å": 0.023, "coupling_taken_at": "C_Si–H_i(0)", "Sommerfeld_factor_at_300_K": 25.0, "coefficient_at_300_K_cm³_per_s": 1.6e-07, "cross_section_cm²": {"150 K": 1.8e-14, "450 K": 7.3e-15}, "its_activation_energy_near_300_K_eV": -0.02}}, "hole_capture": {"reaction": "C_Si–H_i(0) + h⁺ → C_Si–H_i(+1)", "centre": "neutral", "energy_released_eV": {"HSE06": 5.18, "DD-r²SCAN": 6.71, "HISS": 5.82, "r²SCAN": 4.23}, "barrier_on_the_curves_eV": {"DD-r²SCAN": "over 2.5"}, "Marcus's_barrier_eV": {"HSE06": 0.81, "DD-r²SCAN": 1.64, "HISS": 1.09, "r²SCAN": 0.4}, "emitted_light_eV": {"HSE06": 2.41, "DD-r²SCAN": 3.73, "HISS": 2.9, "r²SCAN": 1.56}, "its_width_at_0_K_eV": {"HSE06": 0.81, "DD-r²SCAN": 0.85, "HISS": 0.83, "r²SCAN": 0.79}, "absorbed_light_that_frees_the_carrier_eV": {"HSE06": 7.19, "DD-r²SCAN": 8.92, "HISS": 7.92, "r²SCAN": 6.18}, "doubts_on_the_cross_section": "With the coupling at C_Si–H_i(0) instead, HSE06 gives 4.5e-23 cm².", "direct_multiphonon_cross_section_at_300_K_cm²": {"HSE06": 9.1e-22, "DD-r²SCAN": "under 1e-24", "HISS": 4.9e-24, "r²SCAN": 3.8e-18}, "in_HSE06": {"coupling_eV_per_u½Å": 0.019, "coupling_taken_at": "C_Si–H_i(+1)", "Sommerfeld_factor_at_300_K": 1.0, "coefficient_at_300_K_cm³_per_s": 5.2e-15, "cross_section_cm²": {"150 K": 7e-22, "450 K": 2.4e-21}, "its_activation_energy_near_300_K_eV": 0.04}}, "agreement_between_methods": {"the_level_lies": {"in the gap's upper half": "HSE06, DD-r²SCAN, HISS and r²SCAN"}, "the_lower_barrier_on_the_curves_is": {"the electron's": "HSE06 and r²SCAN"}, "the_electron's_capture_is": {"inverted": "HSE06, DD-r²SCAN, HISS and r²SCAN"}, "the_hole's_capture_is": {"inverted": "HSE06, DD-r²SCAN, HISS and r²SCAN"}, "range_of_λ_among_the_hybrids_as_percent_of_its_mean": 8}, "atoms_in_HSE06": {"orbital_that_takes_the_carrier": "By Löwdin's projections at x = 0.43 and one k-point, which can make like atoms differ, it has 56% on C1 (mostly p), 11% on O3 (mostly p), 10% on O2 (mostly p) and 10% on O4 (mostly p), and 0% on the half of the atoms that is furthest from the defect.", "bonds_and_near_distances_that_change_most_Å_from_+1_to_0": ["O4–C1 1.282 → 1.384", "Si2–O3 1.710 → 1.634", "Si3–O2 1.697 → 1.621", "O3–C1 1.273 → 1.349", "O2–C1 1.268 → 1.343", "Si1–O4 1.704 → 1.651"], "columns": "atom | place at x = 0, in Å from the defect's middle | move to x = 1, in Å | moments at x = 0 and 1, in μB | Bader charges likewise", "nearest_atoms": ["C1 | -1.21 -0.20 0.76 | -0.17 -0.09 0.16 | 0.00 0.56 | 2.51 1.79", "H1 | 1.21 0.20 -0.76 | -0.56 0.14 0.45 | 0.00 0.01 | 0.62 0.64", "O1 | 0.41 0.69 -0.96 | -0.07 -0.01 -0.20 | 0.00 0.00 | -1.45 -1.47", "O2 | -1.71 -0.95 -0.14 | -0.10 0.07 -0.07 | 0.00 0.11 | -1.43 -1.46", "O3 | -1.78 0.92 0.96 | 0.07 0.10 -0.01 | 0.00 0.11 | -1.40 -1.43", "O4 | -0.22 -0.54 1.50 | 0.16 0.03 -0.22 | 0.00 0.10 | -1.41 -1.42", "Si1 | 0.51 -1.95 2.11 | 0.00 0.09 -0.07 | 0.00 0.01 | 3.35 3.34", "Si2 | -1.84 2.22 2.07 | 0.00 -0.01 -0.01 | 0.00 0.01 | 3.35 3.35", "Si3 | -1.83 -2.06 -1.42 | 0.00 0.06 0.04 | 0.00 0.02 | 3.35 3.35"]}, "curves_in_HSE06": {"columns": "x | Q in u½Å | the cell's energy in eV above its own minimum, of C_Si–H_i(+1) | of C_Si–H_i(0). Brackets mark a point that the curve leaves out, as one charge's electrons are changing their state there or before it, and a dash one that wasn't obtained.", "points": ["-0.71 | -2.18 | 2.549 | (4.149)", "-0.51 | -1.55 | 1.374 | (3.204)", "-0.33 | -1.00 | 0.597 | 2.520", "-0.17 | -0.53 | 0.167 | 2.060", "0.00 | 0.00 | 0.000 | 1.677", "0.14 | 0.44 | 0.099 | 1.444", "0.29 | 0.87 | 0.353 | 1.237", "0.43 | 1.31 | 0.683 | 0.999", "0.57 | 1.75 | 1.030 | 0.702", "0.71 | 2.19 | 1.396 | 0.376", "0.86 | 2.62 | 1.839 | 0.108", "1.00 | 3.06 | 2.440 | 0.000", "1.17 | 3.57 | 3.415 | 0.172", "1.31 | 4.01 | 4.487 | 0.600", "1.48 | 4.51 | 5.928 | 1.379", "1.66 | 5.09 | 7.706 | 2.557"]}, "host_crystal": {"primitive_cell_Å": ["4.9192 0.0000 0.0000", "-2.4596 4.2602 0.0000", "0.0000 0.0000 5.4160"], "supercell_matrix": [[-2, 1, 0], [-2, -3, 0], [2, 1, 2]], "nearest_image_Å": 13, "means_over_directions_in_r²SCAN": {"optical_permittivity": 2.4, "static_permittivity": 4.5, "mean_longitudinal_optical_phonon_meV": 124}, "masses_of_one_band_and_valley_in_HSE06": {"electron": {"density_of_states": 0.49, "harmonic_mean": 0.49}, "hole": {"density_of_states": 4.2, "harmonic_mean": 3.0}}}, "notes_on_the_results": {"notes_with_values_in_HSE06_unless_they_name_another_method": ["This C_Si–H_i(0) lies 0.10 eV above the lowest that was found at that charge, and so is metastable. The level between the two charges' lowest states is at 5.09 eV from the valence band's edge.", "C_Si–H_i(0) is never the lowest charge (a negative U), by at least 0.13 eV: +1 and -1 are equal at 4.96 eV from the valence band's edge.", "In HSE06, DD-r²SCAN, HISS and r²SCAN an atom moves by over 0.6 Å, so one straight vibration describes the change only roughly.", "In DD-r²SCAN and HISS the level stops moving along the line before it reaches the conduction band. An excited state, which an extended curve may follow, or other motions could still take it there, so this doesn't show that electrons are captured slowly.", "A level that involves a strongly relaxed state can depend on the cell. "]}, "run_times": ["HSE06 relaxation and search for lower electronic states in our DFT code, 4 runs (145 atoms): 18 to 23 s each on one H100.", "HSE06 in our DFT code: both charges' relaxations, the points of both curves, and the searches for lower electronic states (145 atoms): 141 s on one H100.", "HSE06 relaxation of the perfect supercell, and band edges in the primitive cell, in our DFT code (144 atoms): 15 s on one H200.", "HSE06 electron–phonon couplings with the band edges in our DFT code (145 atoms): 113 s on one H100.", "DD-r²SCAN in our DFT code: both charges' relaxations, the points of both curves, and the searches for lower electronic states (145 atoms): 254 s on one H100.", "DD-r²SCAN relaxation of the perfect supercell, and band edges in the primitive cell, in our DFT code (144 atoms): 14 s on one H200.", "HISS in our DFT code: both charges' relaxations, the points of both curves, and the searches for lower electronic states (145 atoms): 204 s on one H100.", "HISS relaxation of the perfect supercell, and band edges in the primitive cell, in our DFT code (144 atoms): 24 s on one H200.", "r²SCAN in our DFT code: both charges' relaxations, the points of both curves, and the searches for lower electronic states (145 atoms): 534 s on 32 vCPUs (AMD EPYC 9755).", "r²SCAN relaxation of the perfect supercell, and band edges in the primitive cell, in our DFT code (144 atoms): 10 s on 32 vCPUs (AMD EPYC)."]}